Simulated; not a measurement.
{"formula": "NaSr3Cl7", "space_group": "Cmcm", "property": "band gap", "method": {"name": "HSE06, without phonons or spin–orbit coupling, but for the values that name the coupling", "program": "dft"}, "values": {"band_gap_eV": 6.03, "gap_type": "direct", "valence_top_at": "Γ", "conduction_bottom_at": "Γ", "least_direct_gap_eV": 6.03, "band_gap_with_spin_orbit_eV": 6.03}, "structure": {"cell": {"a": 9.824, "b": 13.552, "c": 9.5}, "sites": [["Na", "4a", 0, 0, 0], ["Sr", "4b", 0, 0.5, 0], ["Sr", "8g", 0.2255, 0.2286, 0.25], ["Cl", "4c", 0, 0.0922, 0.25], ["Cl", "4c", 0, 0.3688, 0.25], ["Cl", "4c", 0, 0.6371, 0.25], ["Cl", "16h", 0.2334, 0.1239, 0.5266]], "relaxed_in": "r²SCAN+rVV10", "starting_structure": "a calculated one from the Alexandria database"}, "ground_state": {"method": "r²SCAN+rVV10", "program": "dft", "energy_above_hull_meV_per_atom": 63, "band_gap_eV": 5.21, "magnetic_order": "none"}, "notes_on_the_results": {"notes": ["Spin–orbit coupling doesn't change the gap in r²SCAN on this structure, and so is taken not to change HSE06's."], "on_the_method": {"known_error": "In our tests on 19 halides to which it gave over 6 eV, HSE06 was 2 eV narrower than the measured gap on average."}}, "run_times": {"this_property": ["HSE06 single point with band energies (22 atoms, 8 k-points, bands at 4 k-points): 63 s on 16 vCPUs (Intel Xeon).", "r²SCAN single point, 2 runs (22 atoms): 13 s (16 k-points) and 27 s (60 k-points) on 4 vCPUs (Intel Xeon).", "r²SCAN single point with band energies, 2 runs (22 atoms, 16 k-points): 5 s (bands at 15 k-points) and 17 s (bands at 46 k-points) on 16 vCPUs.", "r²SCAN+SOC single point with band energies (22 atoms, 16 k-points, with a search for the band edges over many further k-points): 22 s on 16 vCPUs (AMD EPYC).", "Together these used 31 vCPU-minutes.", "Of these, the runs added for a study of the band edges with spin–orbit coupling (methods run: r²SCAN, r²SCAN+SOC) used 14 vCPU-minutes.", "A calculation may also rest on runs that weren't added for it."]}}